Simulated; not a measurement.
{"formula": "TlCuFeF6", "space_group": "C2", "property": "magnetic ground state among collinear orders", "method": {"name": "r²SCAN+U (U = 3 eV on Cu and 2.5 eV on Fe)", "program": "dft", "known_error": "On oxides and halides with a U in our tests, it told rightly whether a magnet has a net moment or is an antiferromagnet in 158 of 184, missed measured ordered moments by 0.3 μB on average, and gave an order to 10 of 11 that really have none. Its competing phases and elements may have used any of our builds. Put on one zero, their energies agreed within 0.13 meV per atom in nine of ten, but about one magnetic run in fifty ended in another state."}, "notes": ["The moments are spins alone, and a site's is that within a sphere whose radius is about 0.4 of its atom's shortest bond.", "A label such as F2 counts that element's sites, in the structure's order.", "The values with spin–orbit coupling rest on a further run, with no atom moved and the spins started along c. All the others leave it out.", "In our tests on five chlorides and bromides, the gap in r²SCAN with a U was up to 1.5 eV too narrow. We have tested no fluoride, whose gap may be several eV too narrow.", "Where Cu is beyond divalent, the gap and the moments can be false: r²SCAN with a U gave both to LaCuO₃, whose films are paramagnetic metals (Wang et al., arXiv:2504.07369, 2025)."], "caution": "Some of these results are doubtful; see the notes after them.", "structure": {"cell": {"a": 5.477, "b": 9.012, "c": 5.996, "beta": 91.83}, "sites": [["Tl", "2a", 0, 0, 0], ["Cu", "2b", 0, 0.3275, 0.5], ["Fe", "2b", 0, 0.6648, 0.5], ["F", "4c", 0.1179, 0.4919, 0.6789], ["F", "4c", 0.1616, 0.7965, 0.7021], ["F", "4c", 0.1935, 0.1808, 0.6622]], "relaxed_in": "r²SCAN+U (U = 3 eV on Cu and 2.5 eV on Fe)", "starting_structure": "a calculated one from the Alexandria database"}, "values": {"magnetic_order": "antiferromagnetic", "kind_of_order_is_decided_in_this_method": false, "net_moment_μB_per_formula_unit": 0.0, "site_moments_μB": {"Cu": [0.8, -0.8], "Fe": [4.04, -4.04], "F2": [0.12, -0.12], "F3": [0.04, -0.04]}, "with_spin_orbit": {"sizes_of_spin_moments_μB": {"Cu": 0.8, "Fe": 4.04}}, "without_it_on_the_same_k_points": {"sizes_of_spin_moments_μB": {"Cu": 0.8, "Fe": 4.04}}, "list_of_orders": [{"order": "spins opposed in none of the Cu–Fe pairs at 3.03 Å, all at 3.10 Å and all of the Cu–Cu pairs at 6.01 Å", "energy_meV_per_magnetic_atom": -3.4}, {"order": "spins opposed in none of the Cu–Fe pairs at 3.03 Å, all at 3.10 Å and none of the Cu–Cu pairs at 6.01 Å", "energy_meV_per_magnetic_atom": -3.4}, {"order": "the ground state's order (spins opposed in all of the Cu–Fe pairs at 3.03 Å, all at 3.10 Å and all of the Cu–Cu pairs at 6.01 Å)", "energy_meV_per_magnetic_atom": -3.2}, {"order": "Cu opposed to Fe (spins opposed in all of the Cu–Fe pairs at 3.03 Å, all at 3.10 Å and none of the Cu–Cu pairs at 6.01 Å)", "energy_meV_per_magnetic_atom": -3.1}, {"order": "parallel spins", "energy_meV_per_magnetic_atom": 0}]}, "ground_state": {"method": "r²SCAN+U", "program": "dft", "energy_above_hull_meV_per_atom": 35}, "notes_on_the_results": {"notes": ["By their coarse meshes of k-points, the list's energies can be several meV off.", "The magnetic order is undecided, since the lowest states are too close to rank with confidence. One of them has a net moment of 4.0 μB per formula unit, and the values are for another. Spins are opposed in all of the Cu–Fe pairs at 3.04 Å and in all at 3.11 Å.", "This is the lowest state found from 15 collinear starts. The list's distances and energies, per Cu or Fe atom, are from rougher runs with fewer k-points, on the structure relaxed from parallel spins. With the two compared states relaxed and with the full k-points, this state lies 3.7 meV per Cu or Fe atom below parallel spins. The order that is lowest in the list has no final run to set against this one, so the pattern of the opposed spins is in doubt. The gap depends on the order: in r²SCAN+U and on the same k-points, another state, with a net moment of 4.0 μB per formula unit, has a gap that is 0.07 eV narrower. The list leaves out further states, from −1.9 up.", "The electrons with a U may settle in several states, and this is the lowest that a search found in this cell."]}}